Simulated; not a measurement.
{"title": "OH* → O* + H*, at the two atoms of one dimer (Si–OH and Si–H) on Si(001)-2×1", "sort": "decomposition of an adsorbed fragment", "process": "epitaxy on Si from the vapour, or its doping, pretreatment or contamination", "equation": "OH* → O* + H*", "surface": "Si(001)-2×1: rows of dimers, eight to a cell. It is clean but for the reacting site. The site is the two atoms of one dimer (Si and Si), of which the first bears OH and the second H. In the equation, * marks a group on the surface.", "series": [{"series": "decomposition of an adsorbed fragment, as the reaction changes (crystal: Si; face: (001)-2×1; cover of the other sites: none; site: the two atoms of one dimer; other atom's group: H)", "what_changes": "the reaction", "here": "OH* → O* + H*, at the two atoms of one dimer (Si–OH and Si–H)"}, {"series": "decomposition of an adsorbed fragment, as the crystal changes (reaction: OH* → O* + H*; face: (001)-2×1; cover of the other sites: none; site: the two atoms of one dimer; other atom's group: H)", "what_changes": "the crystal", "here": "Si, at the two atoms of one dimer (Si–OH and Si–H)"}, {"series": "decomposition of an adsorbed fragment, as the crystal changes (reaction: OH* → O* + H*; face: (001)-2×1; cover of the other sites: none; other atom's group: H; strain: that of growth on Si; at the two atoms of one dimer (Si–OH and Si–H))", "what_changes": "the crystal", "here": "Si"}, {"series": "decomposition of an adsorbed fragment, as the site changes (reaction: OH* → O* + H*; crystal: Si; face: (001)-2×1; cover of the other sites: none; other atom's group: H)", "what_changes": "the site", "here": "at the two atoms of one dimer (Si–OH and Si–H)"}, {"series": "decomposition of an adsorbed fragment, as the top layers change (reaction: OH* → O* + H*; crystal: Si; face: (001)-2×1; cover of the other sites: none; site: the two atoms of one dimer; other atom's group: H)", "what_changes": "the top layers", "here": "the crystal's own, at the two atoms of one dimer (Si–OH and Si–H)"}], "method": {"slab": "The slab has 7 atomic layers, and was built at the bulk's r²SCAN+rVV10 lattice constants. Its lowest two layers are held, as is the underside's ending of H. The top's reconstruction and cover were chosen, and weren't tested against others. For this record DFT relaxed all but the 64 held atoms of the slab's 147 (Si₁₁₂H₃₄O), in a periodic cell of 15.37 by 15.37 Å at 90° (2.36 nm²) that is 22.5 Å high.", "dft": "Plane-wave PAW DFT in our DFT code, with a cutoff of 540 eV (around which the plane waves fade out), the single k-point (0.25, 0.25), Gaussian smearing of 0.02 eV and a dipole correction. Structures were converged on r²SCAN+rVV10's own forces, to 0.03 eV/Å unless a doubt says otherwise, by our optimiser, in which a learned potential only chooses the next point. Each energy is then a single point with a search for lower electronic states, magnetic ones included. The values in HSE06-D3(BJ), rev-vdW-DF2 and RPBE are such single points on r²SCAN+rVV10's structures, and not those methods' own minima or saddles. RPBE has no dispersion term, so can put a state that dispersion binds, as it does a large adsorbed molecule, far too high.", "search": "Paths were searched with the potential PET-MAD (PET-MAD-S 1.6, learned from r²SCAN without spin), with D3(BJ) added. From 24 choices of reacting atoms it relaxed 108 poses with the bonds half made, tried to climb from 16 of them to saddles, and drove the bonds from 10 other starts, and found 18 paths, repeats included. The choices were of these sorts: the group's H moves to a surface Si atom that is two bonds from its site, and its O atom bonds to a surface Si atom that is bonded to its site; the group's H moves to a surface Si atom that is two bonds from its site, and its O atom bonds to a surface Si atom that is two bonds from its site; the group's H moves to a surface Si atom that is two bonds from its site, and its O atom bonds to a surface Si atom that is three or more bonds from its site; the group's H moves to a surface Si atom that is three or more bonds from its site, and its O atom bonds to a surface Si atom that is bonded to its site; the group's H moves to a surface Si atom that is three or more bonds from its site, and its O atom bonds to a surface Si atom that is two bonds from its site; the group's H moves to a surface Si atom that is three or more bonds from its site, and its O atom bonds to a surface Si atom that is three or more bonds from its site. 4 of the lowest paths were then tried in DFT. The record gives one that runs downhill from the gas if there is one, and otherwise the lowest, preferring those without side reactions. Each saddle has a negative curvature in DFT, and was followed down on both sides. A lower path, or another reaction altogether, may exist.", "zero_point_terms": "They are harmonic, from the vibrations of 12 atoms at and around the reacting bonds, with all the others held. Each is for r²SCAN+rVV10's own states, and needn't suit a method whose value is between others.", "warnings": "The optimiser's points go through the program's interface for dynamics, which can warn of a trajectory's energy whenever the search jumps to an unrelated structure. A real change of electronic state at a given structure shows against its single point, and is then listed as a doubt."}, "known_errors": ["This sort of step missed our check against measurements. Against a barrier that we estimated from the measured lifetime of SiH₃ on Si(001) and an assumed prefactor, with zero-point terms added and the lowest of our mechanisms, r²SCAN+rVV10 was 0.34 eV too low (36% of its size). On the same structures the error was 0.34 eV (37%) in HSE06-D3(BJ), 0.53 eV (56%) in rev-vdW-DF2, 0.40 eV (43%) in RPBE.", "In 94 random steps of this kind, a second search with two to four times the tries found a path more than 0.1 eV lower, or one with no barrier, in 6, where barriers averaged 1.0 eV. Six slower ones hadn't ended, and neither search can find a mechanism that wasn't among its routes.", "On our structures, mostly of non-metals, VASP's single points repeated 133 of r²SCAN+rVV10's barriers to 0.008 eV on average (1% of their mean size), and 159 reaction energies to 0.012 eV (1%). A finer k-mesh moved such values by under 0.01 eV on average (under 1%), and by 0.17 eV at most.", "Energies are electronic ones, extrapolated to no smearing, with no zero-point, thermal or entropy terms and no spin–orbit coupling. They hold for this slab and coverage, and the slab's size wasn't varied for this case."], "doubts": ["Some of these results are doubtful; see the notes after them."], "reacting_bonds": {"site_and_mechanism": "the group's H moves to a surface Si atom that is two bonds from its site, and its O atom bonds to a surface Si atom that is bonded to its site", "bonds_to_form": ["H147–Si15", "O146–Si27"], "bonds_to_break": ["O146–H147"], "bonds_free_to_break_or_stay": ["Si11–Si27"]}, "outcome": "Two saddles were found on the path.", "values": [{"quantity": "barrier", "definition": "The energy of saddle 1 less that of the path's start. It's the path's largest rise from a minimum to a later saddle.", "eV": {"r²SCAN+rVV10": 1.68, "HSE06-D3(BJ)": 1.92, "rev-vdW-DF2": 1.53, "RPBE": 1.6}, "agreement": "The slab's 3 methods with dispersion span 0.39 eV, or 23% of r²SCAN+rVV10's value.", "zero_point_term_to_add_eV": {"r²SCAN+rVV10": -0.15}}, {"quantity": "reverse barrier", "definition": "The energy of saddle 1 less that of the path's end. It's the largest such rise on the way back from the path's end.", "eV": {"r²SCAN+rVV10": 1.75, "HSE06-D3(BJ)": 1.81, "rev-vdW-DF2": 1.39, "RPBE": 1.29}, "agreement": "The slab's 3 methods with dispersion span 0.42 eV, or 24% of r²SCAN+rVV10's value.", "zero_point_term_to_add_eV": {"r²SCAN+rVV10": -0.09}}, {"quantity": "reaction energy", "definition": "The energy of the path's end less that of the surface before the step. It's negative where the step releases energy. The product is the minimum in which this path ends, and may not be the lowest.", "eV": {"r²SCAN+rVV10": -0.09, "HSE06-D3(BJ)": 0.09, "rev-vdW-DF2": 0.13, "RPBE": 0.29}, "agreement": "The slab's 3 methods with dispersion disagree on the sign, and span 0.22 eV. RPBE, without dispersion, has the opposite sign to r²SCAN+rVV10.", "zero_point_term_to_add_eV": {"r²SCAN+rVV10": -0.05}}, {"quantity": "reaction energy to the lowest product found", "definition": "The same equation's energy, to the lowest product of a separate search over sites and conformers, which a learned potential proposed and DFT relaxed. No path to that product was calculated. This case's series take this value. Its route or site, before it relaxed: the group's H moves to a surface Si atom that is three or more bonds from its site, and its O atom bonds to a surface Si atom that is bonded to its site. In it Si8 is bonded to H147, Si20, Si24 and Si7; Si11 is bonded to O146, Si23 and Si27; Si12 is bonded to H145, O146, Si24 and Si28; O146 is bonded to Si11 and Si12; H147 is bonded to Si8.", "eV": {"r²SCAN+rVV10": -0.67, "HSE06-D3(BJ)": -0.53, "rev-vdW-DF2": -0.65, "RPBE": -0.42}, "agreement": "The slab's 3 methods with dispersion agree on the sign, and span 0.14 eV, or 21% of r²SCAN+rVV10's value. RPBE, without dispersion, has the same sign as r²SCAN+rVV10."}], "rate_constants": {"about": "log₁₀ of rates in s⁻¹ over one saddle at one site, by harmonic transition-state theory. Each takes its method's energies, and r²SCAN+rVV10's quantum vibrations of the atoms that the zero-point terms cover, with those under 50 cm⁻¹ raised to that. The spread is that of the methods with dispersion. It isn't the whole error, since tunnelling, other paths, anharmonic motion and the other atoms' entropy are left out. None is given where a barrier is too low for the theory, or from a molecule that the method binds by under 3kT. They haven't been checked against measurements, and aren't rates of growth or etching.", "tables": [{"of": "From the path's start over saddle 1.", "rates": [{"celsius": 400, "log10_per_second": {"r²SCAN+rVV10": 1.0, "HSE06-D3(BJ)": -0.8, "rev-vdW-DF2": 2.1, "RPBE": 1.6}, "spread_in_decades": 2.9}, {"celsius": 600, "log10_per_second": {"r²SCAN+rVV10": 3.6, "HSE06-D3(BJ)": 2.2, "rev-vdW-DF2": 4.5, "RPBE": 4.1}, "spread_in_decades": 2.3}, {"celsius": 800, "log10_per_second": {"r²SCAN+rVV10": 5.3, "HSE06-D3(BJ)": 4.2, "rev-vdW-DF2": 6.0, "RPBE": 5.7}, "spread_in_decades": 1.8}, {"celsius": 1000, "log10_per_second": {"r²SCAN+rVV10": 6.4, "HSE06-D3(BJ)": 5.5, "rev-vdW-DF2": 7.0, "RPBE": 6.8}, "spread_in_decades": 1.5}]}, {"of": "Backwards from the path's end over saddle 1.", "rates": [{"celsius": 400, "log10_per_second": {"r²SCAN+rVV10": 0.6, "HSE06-D3(BJ)": 0.2, "rev-vdW-DF2": 3.4, "RPBE": 4.1}, "spread_in_decades": 3.2}, {"celsius": 600, "log10_per_second": {"r²SCAN+rVV10": 3.6, "HSE06-D3(BJ)": 3.2, "rev-vdW-DF2": 5.7, "RPBE": 6.2}, "spread_in_decades": 2.5}, {"celsius": 800, "log10_per_second": {"r²SCAN+rVV10": 5.4, "HSE06-D3(BJ)": 5.1, "rev-vdW-DF2": 7.1, "RPBE": 7.6}, "spread_in_decades": 2.0}, {"celsius": 1000, "log10_per_second": {"r²SCAN+rVV10": 6.7, "HSE06-D3(BJ)": 6.4, "rev-vdW-DF2": 8.1, "RPBE": 8.5}, "spread_in_decades": 1.7}]}]}, "notes": ["HSE06-D3(BJ)'s values are less sure, since the program warned of the surface before the step, the path's start, saddle 1, saddle 2 and the path's end (dispersion reference change).", "rev-vdW-DF2's values are less sure, since the program warned of saddle 2 (changed order).", "RPBE's values are less sure, since the program warned of saddle 2 (changed order)."], "states": {"about": "All of these are r²SCAN+rVV10's, unless a key names another method. An atom's number is its place in the cell, and a bonded neighbour is any atom within about 1.3 times the sum of the covalent radii, which at a saddle can be a mere contact. Energies count from the surface before the step, with any arriving gas far away. An imaginary wavenumber is from DFT's curvature along a direction that the optimiser's model gave, so its size is a lower limit. Stiff vibrations are the harmonic ones above 1300 cm⁻¹, of the atoms around the reacting bonds alone. Bader's charges are left out where their basins were doubtful, and on a slab with covalent bonds between like atoms, where their signs can mislead. Löwdin's are on another scale, and are too positive by the electrons that their orbitals miss, as their mean shows. Atoms' moments are Hirshfeld's. A slab's gap and edges are those of the whole thin slab at its k-points, surface states and underside included, so they aren't the material's own. Those points omit Γ, so they can overstate even the slab's gap, and serve only to compare states. The dipole is the whole cell's, and is positive where its positive end is on top.", "in_order": [{"state": "the surface before the step", "is": "a minimum", "energy_eV": 0.0, "lengths_Å": {"H147–Si15": 4.35, "O146–Si27": 3.42, "O146–H147": 0.96, "Si11–Si27": 2.37}, "stiff_vibrations_per_cm": [2172, 3836], "bonded_neighbours_Å": {"Si11": "O146 1.65, Si23 2.37, Si27 2.37, Si12 2.41", "Si15": "Si16 2.32, Si31 2.38, Si27 2.39", "Si27": "Si43 2.35, Si11 2.37, Si42 2.38, Si15 2.39", "O146": "H147 0.96, Si11 1.65", "H147": "O146 0.96"}, "loewdin_charges_e": {"Si11": 0.64, "Si15": -0.13, "Si27": 0.01, "O146": -0.74, "H147": 0.43, "mean of all atoms": 0.04}, "gap_eV": {"r²SCAN+rVV10": 0.64, "HSE06-D3(BJ)": 1.02}, "band_edges_from_the_vacuum_eV": {"r²SCAN+rVV10": {"highest_filled": -5.33, "lowest_empty": -4.69}, "HSE06-D3(BJ)": {"highest_filled": -5.5, "lowest_empty": -4.49}}, "dipole_e_Å": -0.27}, {"state": "the path's start", "is": "a minimum", "energy_eV": -0.02, "lengths_Å": {"H147–Si15": 3.56, "O146–Si27": 3.39, "O146–H147": 0.96, "Si11–Si27": 2.36}, "stiff_vibrations_per_cm": [2163, 3823], "bonded_neighbours_Å": {"Si11": "O146 1.65, Si23 2.36, Si27 2.36, Si12 2.43", "Si15": "Si16 2.32, Si31 2.38, Si27 2.39", "Si27": "Si43 2.34, Si11 2.36, Si42 2.38, Si15 2.39", "O146": "H147 0.96, Si11 1.65", "H147": "O146 0.96"}, "loewdin_charges_e": {"Si11": 0.64, "Si15": -0.17, "Si27": 0.01, "O146": -0.74, "H147": 0.43, "mean of all atoms": 0.04}, "gap_eV": {"r²SCAN+rVV10": 0.64, "HSE06-D3(BJ)": 1.02}, "dipole_e_Å": -0.21}, {"state": "saddle 1", "is": "a saddle", "energy_eV": 1.66, "lengths_Å": {"H147–Si15": 1.64, "O146–Si27": 3.1, "O146–H147": 1.62, "Si11–Si27": 2.35}, "angles_deg": {"O146–H147–Si15": 141, "H147–O146–Si27": 63, "Si11–Si27–O146": 30}, "imaginary_wavenumber_per_cm": 988, "stiff_vibrations_per_cm": [1396, 2169], "bonded_neighbours_Å": {"Si11": "O146 1.59, Si27 2.35, Si12 2.43, Si23 2.45", "Si15": "H147 1.64, Si27 2.36, Si16 2.36, Si31 2.39", "Si27": "Si43 2.30, Si42 2.34, Si11 2.35, Si15 2.36", "O146": "Si11 1.59", "H147": "Si15 1.64"}, "loewdin_charges_e": {"Si11": 0.71, "Si15": 0.03, "Si27": -0.02, "O146": -0.77, "H147": 0.13, "mean of all atoms": 0.04}, "gap_eV": {"r²SCAN+rVV10": 0.6, "HSE06-D3(BJ)": 0.97}, "dipole_e_Å": -0.53}, {"state": "intermediate 1", "is": "a minimum", "energy_eV": 0.92, "lengths_Å": {"H147–Si15": 1.49, "O146–Si27": 3.38, "O146–H147": 3.81, "Si11–Si27": 2.4}}, {"state": "saddle 2", "is": "a saddle", "energy_eV": 1.15, "lengths_Å": {"H147–Si15": 1.48, "O146–Si27": 2.64, "O146–H147": 3.16, "Si11–Si27": 2.43}, "angles_deg": {"O146–H147–Si15": 86, "H147–O146–Si27": 68, "Si11–Si27–O146": 36}, "imaginary_wavenumber_per_cm": 86, "stiff_vibrations_per_cm": [2168, 2201], "bonded_neighbours_Å": {"Si11": "O146 1.58, Si23 2.36, Si12 2.42, Si27 2.43", "Si15": "H147 1.48, Si27 2.35, Si31 2.36, Si16 2.39", "Si27": "Si15 2.35, Si43 2.36, Si42 2.36, Si11 2.43", "O146": "Si11 1.58", "H147": "Si15 1.48"}, "loewdin_charges_e": {"Si11": 0.73, "Si15": 0.2, "Si27": 0.12, "O146": -0.69, "H147": -0.02, "mean of all atoms": 0.04}, "moments_muB": {"cell": 2.0, "Si16": 0.59, "O146": 0.38, "Si27": 0.21, "Si11": 0.11}, "gap_eV": {"r²SCAN+rVV10": 0.53, "HSE06-D3(BJ)": 0.93}, "dipole_e_Å": -0.44}, {"state": "the path's end", "is": "a minimum", "energy_eV": -0.09, "lengths_Å": {"H147–Si15": 1.49, "O146–Si27": 1.66, "O146–H147": 3.28, "Si11–Si27": 3.01}, "stiff_vibrations_per_cm": [2164, 2171], "bonded_neighbours_Å": {"Si11": "O146 1.65, Si23 2.34, Si12 2.39", "Si15": "H147 1.49, Si31 2.32, Si27 2.34, Si16 2.39", "Si27": "O146 1.66, Si15 2.34, Si42 2.37, Si43 2.37", "O146": "Si11 1.65, Si27 1.66", "H147": "Si15 1.49"}, "loewdin_charges_e": {"Si11": 0.58, "Si15": 0.15, "Si27": 0.59, "O146": -0.77, "H147": -0.03, "mean of all atoms": 0.04}, "moments_muB": {"cell": 0.0, "Si16": 0.59, "Si11": -0.59}, "gap_eV": {"r²SCAN+rVV10": 0.56, "HSE06-D3(BJ)": 0.95}, "dipole_e_Å": -0.24}]}, "structures": {"about": "Positions in Å of the reacting groups and the atoms that hold them, with the vacuum along +z. The slab is periodic in its plane, so two bonded atoms may be printed a cell apart. The minima and saddles are r²SCAN+rVV10's.", "the path's start": "Si11 8.32 7.69 14.99; Si12 10.74 7.69 15.01; Si15 8.28 11.50 15.23; Si16 10.50 11.56 14.53; Si23 7.80 5.72 13.81; Si27 7.80 9.66 13.78; Si31 7.78 13.35 13.81; Si42 5.77 9.61 12.54; Si43 9.59 9.59 12.26; O146 7.67 7.65 16.51; H147 7.67 8.48 17.00", "saddle 1": "Si11 8.34 7.93 15.11; Si12 10.76 7.73 15.01; Si15 8.30 11.33 15.07; Si16 10.59 11.52 14.54; Si23 7.77 5.85 13.95; Si27 7.83 9.61 13.53; Si31 7.72 13.32 13.89; Si42 5.74 9.61 12.47; Si43 9.66 9.60 12.13; O146 7.88 8.62 16.47; H147 7.96 10.22 16.24", "saddle 2": "Si11 8.40 7.67 14.96; Si12 10.82 7.68 15.01; Si15 8.42 11.53 15.01; Si16 10.81 11.54 14.93; Si23 7.79 5.71 13.79; Si27 7.78 9.67 13.73; Si31 7.79 13.43 13.76; Si42 5.74 9.60 12.53; Si43 9.63 9.60 12.27; O146 7.54 8.43 16.05; H147 7.86 11.56 16.39", "the path's end": "Si11 8.54 7.31 15.25; Si12 10.90 7.62 15.04; Si15 8.42 11.69 14.99; Si16 10.81 11.56 14.94; Si23 7.83 5.62 13.80; Si27 7.71 9.81 13.80; Si31 7.79 13.52 13.70; Si42 5.72 9.65 12.52; Si43 9.56 9.57 12.34; O146 7.68 8.69 15.03; H147 7.85 11.69 16.36"}, "notes_on_the_results": {"doubts": ["The program warned of the lowest product in HSE06-D3(BJ) (dispersion reference change).", "The total spin changes between intermediate 1 and saddle 2. The crossing between the spin states wasn't calculated, and may lie higher or slow the step.", "The total spin changes between saddle 2 and the path's end. The crossing between the spin states wasn't calculated, and may lie higher or slow the step.", "The program warned of the electronic state or energy of saddle 2 (changed order)."]}, "run_times": ["relaxations with the learned potential PET-MAD and D3(BJ) (147 atoms): 45 s on 8 vCPUs (Intel Xeon).", "r²SCAN+rVV10 relaxation in our DFT code, with the learned potential PET-MAD choosing the steps, 12 runs (147 to 149 atoms): 51 to 799 s each on 16 vCPUs (AMD EPYC, Intel Xeon).", "r²SCAN+rVV10 single point in our DFT code, with a search for lower electronic states, 21 runs (147 atoms): 158 to 849 s each on 16 vCPUs (AMD EPYC, AMD EPYC 9755, Intel Xeon, Intel Xeon 6975P-C).", "search for the step's paths with the learned potential PET-MAD and D3(BJ) (147 atoms): 3,209 s on 16 vCPUs (AMD EPYC).", "r²SCAN+rVV10 search for saddles and their ends in our DFT code, with the learned potential PET-MAD choosing the steps, 2 runs (147 atoms): 1,180 to 3,272 s each on 16 vCPUs (AMD EPYC).", "rev-vdW-DF2 single point in our DFT code, with a search for lower electronic states, 2 runs (147 atoms): 66 to 104 s each on 16 vCPUs (AMD EPYC, Intel Xeon).", "RPBE single point in our DFT code, with a search for lower electronic states, 2 runs (147 atoms): 80 to 136 s each on 16 vCPUs (Intel Xeon).", "HSE06-D3(BJ) single point in our DFT code, with a search for lower electronic states, 2 runs (147 atoms): 822 to 1,441 s each on 16 vCPUs (Intel Xeon).", "rev-vdW-DF2 single points on 4 structures in our DFT code, with a search for lower electronic states (147 atoms): 574 s on 16 vCPUs (AMD EPYC).", "RPBE single points on 4 structures in our DFT code, with a search for lower electronic states (147 atoms): 353 s on 16 vCPUs (AMD EPYC).", "HSE06-D3(BJ) single points on 4 structures in our DFT code, with a search for lower electronic states (147 atoms): 3,855 s on 16 vCPUs (Intel Xeon).", "r²SCAN+rVV10 force constants by finite differences in our DFT code, 5 runs (147 atoms): 759 to 8,957 s each on 16 vCPUs (AMD EPYC, Intel Xeon).", "search for the lowest product with the learned potential PET-MAD and D3(BJ) (147 atoms): 472 s on 16 vCPUs (AMD EPYC)."]}